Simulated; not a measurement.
{"formula": "BaYAu2", "space_group": "P4/mmm", "property": "Mössbauer parameters", "of": {"nucleus": "197Au"}, "method": {"name": "r²SCAN", "program": "dft", "known_error": "Those of linear gold(I) were 11 to 38% too small, and those of square-planar gold(III) up to 1.9 mm/s off, most of all where the measured one is near zero."}, "notes": ["Spin–orbit coupling is left out, which can move the gradients at and beside Au. In our tests it moved some heavy elements' by next to nothing, and Bi's in Bi₂Se₃ by over half.", "The line was fitted to shifts from −1.47 to +2.45 mm/s, so one outside that range may be further off."], "values": {"sites": {"Au": {"isomer_shift_mm_per_s": null, "quadrupole_splitting_mm_per_s": -0.75, "Vzz_1e21_V_per_m2": -7.06, "asymmetry": 0, "Vzz_axis": "along c (towards a neighbouring Au)"}}}, "structure": {"cell": {"a": 3.735, "c": 7.737}, "sites": [["Ba", "1a", 0, 0, 0], ["Y", "1b", 0, 0, 0.5], ["Au", "2h", 0.5, 0.5, 0.3035]], "relaxed_in": "r²SCAN", "starting_structure": "a calculated one from the Alexandria database"}, "ground_state": {"method": "r²SCAN", "program": "dft", "energy_above_hull_meV_per_atom": 62, "magnetic_order": "none"}, "notes_on_the_results": {"notes": ["The parameters are for atoms at rest. Velocities are for the γ ray of 77.3 keV. The splitting has the sign of eQVzz, for the ground level's tabulated quadrupole moment Q of +547 mb (Stone, IAEA, INDC(NDS)-0833, 2021).", "At Au the isomer shift comes out as +6.37 mm/s.", "By Löwdin's projections in the DFT code, Au's d orbitals hold 9.64 electrons, and dxy + dx²−y² − (dxz + dyz)/2 − dz² is 0.00, with z along the axis of Vzz. These counts move charge from anions to cations, so they compare only between sites with like neighbours, and to about 0.03 electron. A positive imbalance makes Vzz more positive, but uneven p orbitals, which aren't counted, often outweigh it.", "The isomer shift is against a source in Pt, from the density at the nucleus by a straight line that is fitted to the measured shifts of 12 sites. It misses those by nearly a fifth of their range, so the shift isn't given as a value."]}, "run_times": {"this_property": ["r²SCAN single point with electric field gradients (4 atoms, 8,820 k-points): 2.3 min on 4 vCPUs (Intel Xeon).", "r²SCAN single point with electric field gradients on a coarser k-mesh as a check (4 atoms, 3,584 k-points): 22 s on 4 vCPUs (Intel Xeon).", "r²SCAN single point (4 atoms, 1,960 k-points): 21 s on 4 vCPUs (AMD EPYC).", "Together these used 12 vCPU-minutes."]}}